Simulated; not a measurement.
{"formula": "RuOF2", "space_group": "Immm", "property": "dielectric response", "method": {"name": "r²SCAN+rVV10 finite displacements for the vibrations and the Born charges, by forces and Berry phases, and HSE06 perturbation theory for the electronic permittivity, at 0 K, in its magnetic order and averaged over that order's domains", "program": "dft", "known_error": "In our tests of this method on magnetic insulators in which HSE06 gave a value, most of them with a U, the electronic permittivity was typically 5% from the measured one (12 crystals, whose mean errors reached 10%), and the static one typically 7% (15, many measured at room temperature, whose mean errors reached 21%), but no tested crystal was made of layers or chains or had a moment on a 4d or 5d metal."}, "notes": ["Perturbation theory here doesn't take r²SCAN with spin, so the electronic permittivity is HSE06's, on the same structure.", "The indices and the reflectance, at normal incidence, hold well below the gap and above the vibrations, and the polarisability is by Clausius and Mossotti's relation. A single permittivity is a mean over directions, and the single index and the reflectance follow from the mean electronic permittivity. The principal indices are listed lowest first, and the birefringence is their spread.", "Tensors have x along a and y in the plane of a and b, and a Born tensor is that of the atom at its site's listed position, with a row for each direction of the field.", "The listed frequencies are harmonic, at Γ and transverse, with each degenerate set given once. Stability away from Γ wasn't calculated.", "The remaining notes are on the crystal's structure and ground state.", "Without a U, the gap in r²SCAN+rVV10 of a compound with moments on an open d shell can be several times too narrow.", "r²SCAN+rVV10 can choose the wrong magnetic order, or give one to a crystal that really has none."], "caution": "Some of these results are doubtful; see the notes after them.", "structure": {"cell": {"a": 3.139, "b": 3.636, "c": 8.354}, "sites": [["Ru", "2a", 0, 0, 0], ["O", "2d", 0.5, 0, 0.5], ["F", "4j", 0.5, 0, 0.1519]], "relaxed_in": "r²SCAN+rVV10", "starting_structure": "a calculated one from the Open Quantum Materials Database"}, "values": {"static_permittivity": 25.5, "electronic_permittivity": 13.4, "ionic_permittivity": 12.1, "refractive_index": 3.66, "principal_refractive_indices": [1.587, 1.95, 5.816], "birefringence": 4.229, "reflectance_below_the_gap": 0.326, "electronic_polarisability_Å3_per_formula_unit": 9.16, "static_permittivity_tensor": [[7.56, 0, 0], [0, 66.0, 0], [0, 0, 2.96]], "electronic_permittivity_tensor": [[3.8, 0, 0], [0, 33.8, 0], [0, 0, 2.52]], "born_charges_e": [{"site": "Ru", "mean": 7.62, "tensor": [[4.65, 0, 0], [0, 16.24, 0], [0, 0, 1.99]]}, {"site": "O", "mean": -5.04, "tensor": [[-0.67, 0, 0], [0, -14.04, 0], [0, 0, -0.4]]}, {"site": "F", "mean": -1.29, "tensor": [[-1.99, 0, 0], [0, -1.1, 0], [0, 0, -0.79]]}], "infrared_active_frequencies_cm-1": [295, 415, 425, 435, 523, 727], "permittivity_that_each_adds": [1.11, 0.64, 0.01, 0.61, 0.14, 9.62], "other_optical_frequencies_cm-1": [222, 466, 467], "highest_polar_longitudinal_frequency_cm-1": 992}, "ground_state": {"method": "r²SCAN+rVV10", "program": "dft", "energy_above_hull_meV_per_atom": 32, "magnetic_order": "antiferromagnetic"}, "notes_on_the_results": {"notes": ["Light that passes straight through the layers has indices of 1.950 and 5.816, which differ by 3.866.", "For a field straight across the layers the static permittivity is 2.96. Of the 12.1 that the ions add to the mean permittivity, 9.62 comes from the vibration at 727 cm⁻¹ (kinetic energy 87% O and 13% Ru) and 1.11 from that at 295 cm⁻¹ (75% F and 22% Ru). The polar vibrations' mean frequency, weighted by what each adds and taken over inverse squares, is 561 cm⁻¹.", "The lowest optical vibration's kinetic energy is 100% F, and the highest one's 87% O and 13% Ru.", "Where the gap without exact exchange is narrow or closed, as it is here, HSE06's electronic permittivity can be far off.", "Whether it has a gap depends on its magnetic state, since it is a metal in at least one other that was tried.", "The structure's symmetry forbids piezoelectricity.", "For comparison, the crystal was relaxed again and calculated wholly in PBEsol, with a U of 3.5 eV on Ru, without dispersion forces. Its volume there is 12.0% larger. Its gap on the k-mesh is then 1.27 eV. That gives a mean electronic permittivity of 15.16 and a static one of 22.4, with the lowest vibration at 208 cm⁻¹. That relaxation, and any run in PBEsol with phonons or Berry phases, count in this record's times, but not in its values.", "The remaining notes are on the crystal's structure and ground state.", "The ground state leaves out spin–orbit coupling, which is strong on Ru, and can change or remove the moments, and with them the order and any gap."]}, "run_times": {"this_property": ["r²SCAN+rVV10 finite-difference Γ-point phonons with their ground state (8 atoms, 448 k-points, spin-polarised): 2.4 min on 16 vCPUs (Intel Xeon).", "r²SCAN+rVV10 single point with Berry-phase polarisation, 8 runs (8 atoms, 8×8×8 k-mesh, spin-polarised): 7 to 41 s each on 16 vCPUs, summing to 2.7 min.", "HSE06 single point (8 atoms, 90 k-points, spin-polarised): 10 s on 16 vCPUs (AMD EPYC).", "HSE06 DFPT permittivity and Born charges with their ground state (8 atoms, 90 k-points, further k-points of its own for the field's response, spin-polarised): 2.8 min on 16 vCPUs (AMD EPYC).", "PBEsol+U single point, 4 runs (8 atoms, spin-polarised): from 5 s (96 k-points) to 6 s (45 k-points, light settings) on 4 vCPUs (AMD EPYC), summing to 22 s.", "PBEsol+U search for the lowest filling of the orbitals, 2 runs (8 atoms, 3×3×3 k-mesh, spin-polarised, light settings): 3 to 6 s each on 4 vCPUs (AMD EPYC).", "PBEsol+U relaxation, 2 runs (8 atoms, spin-polarised): 10 s (90 k-points, 5 steps) and 12 s (96 k-points, 8 steps) on 4 vCPUs (AMD EPYC).", "PBEsol+U relaxation (8 atoms, 360 k-points, spin-polarised, 4 steps): 11 s on 16 vCPUs (AMD EPYC).", "PBEsol+U single point with band energies (8 atoms, 360 k-points, bands at 193 k-points, spin-polarised): 13 s on 16 vCPUs (AMD EPYC).", "PBEsol+U single point with band energies, 2 runs (8 atoms, 360 k-points, spin-polarised): 13 s (bands at 45 k-points) and 16 s (bands at 74 k-points) on 4 vCPUs (AMD EPYC).", "PBEsol+U DFPT Γ-point phonons, permittivity and Born charges with their ground state (8 atoms, 200 k-points, 10×10×10 k-mesh for the density and further k-points of its own for the field's response, spin-polarised): 77 s on 16 vCPUs (AMD EPYC).", "Together these used 2.7 vCPU-hours."]}}